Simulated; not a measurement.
{"property": "capture of carriers at a defect's level", "host": "β-Si₃N₄", "formula": "Si3N4", "space_group": "P6_3/m", "defect": "a vacancy of N next to a vacancy of Si", "symbol": "v_N–v_Si", "level": "(-1/-2)", "lies_on": "site 2 of N's 2 kinds (3 Si at a mean 1.74 Å in the crystal)", "method": "Every value is calculated by DFT, and not measured, in our plane-wave PAW DFT code. Each is under its method's name: the screened hybrid HSE06; DD-r²SCAN, which is r²SCAN with a share of 1/ε∞ = 0.248 of unscreened exact exchange; the middle-range hybrid HISS; or plain r²SCAN, whose gap is too narrow. The cell has 168 sites, on r²SCAN's lattice, with one mean-value k-point and smooth cutoffs centred on 480 eV (HSE06 and HISS) and 510 eV (DD-r²SCAN and r²SCAN). Each charge's start came from a search of many sites, shapes and spins in r²SCAN and HSE06, on an earlier build. HSE06 relaxed those starts. To find two states that a downhill path joins, one charge's structure is then given the other charge and relaxed. Each method relaxed both states at those spins, and followed each along the line through the minima, with closed shells kept unpolarised. Lower electronic states were searched for at both minima's structures, and not at the other points. The points take a looser SCF tolerance than the default, which moved a test's energy by under 0.2 meV. Where the carrier leaves its orbital on the defect, the difference of the two curves is extended as a straight line. Levels have Kumagai and Oba's correction (Phys. Rev. B 89, 195205), and count from that method's own band edges. The ions beyond the cell are added, as a second vibration that a point charge displaces, to the relaxation energies, Huang–Rhys factors, light, barriers and cross-sections. Cross-sections follow Alkauskas, Yan and Van de Walle (Phys. Rev. B 90, 075202), on each method's anharmonic curves. All take HSE06's electron–phonon coupling with the bands within 26 meV of the edge, uncorrected for the cell's charge, and a point charge's Sommerfeld factor at HSE06's harmonic mean mass. That analysis is by our own code. There is no spin–orbit coupling, dispersion term, vibrational entropy or narrowing of the gap by vibrations.", "lab_check": {"result": "This kind missed most of the marks that were set before it was compared with measurements. Only its levels passed. The figures are HSE06's, mostly for Si, Ge and GaN, and no gate oxide or silicon nitride was checked.", "levels": "Passed in HSE06 and DD-r²SCAN, and missed in the other two. 55 of 57 were found, and missed by 0.13 eV on average (10% of the gap), and by up to 0.67. DD-r²SCAN's missed by 0.13, HISS's by 0.18 and r²SCAN's by 0.28. Differences within a host missed by 0.14 eV, which is 90% of their mean size, though those over 0.2 eV had the right sign in 93% of pairs. The only three in oxides (Ga₂O₃ and ZnO) were all about 0.4 eV too shallow (34 to 71% of their depth). HSE06's gaps of GaN and AlN are 8% too narrow, and the other hybrids' 5 to 16% too wide. Oxides' gaps may be further off.", "relaxation_energies": "Missed. 20 were too large by 0.17 eV on average (53% of the measured mean), as an offset and not a factor, and the other hybrids' were larger still. In GaN about 0.07 eV of that comes from how the measured ones are defined. Changes within a host were good to 28%, and those over 0.1 eV had the right sign in 96% of pairs. Ten phonon energies were 37% too low, largely as they leave out the ions beyond the cell.", "light": "Missed. All 16 energies were too low, by 0.45 eV on average (17%; DD-r²SCAN's missed by 12% and HISS's by 11%) and by up to 1.3 in ZnO, though changes over 0.2 eV within a host all had the right sign. Ten widths in GaN were within 11% on average, but their order was unreliable.", "cross_sections": "Missed badly. 30 of 44 got a value. The 16 that release under three times their relaxation energy were off by a median factor of 10, and by up to 10⁵. The other 14 were off by a median factor of about 6,000, and by up to 10¹⁰ or more, nearly all too low, as were all 7 at attractive centres.", "barriers": "Missed. The cross-sections' own had a value for only 11, which missed by 0.02 eV on average, or as much as their size. Of the 16 classical barriers on the curves, 8 were under 0.1 eV, and the rest were 0.12 to 2.3 eV. So a high barrier or a small cross-section here doesn't show that the real capture is slow."}, "known_error": "A random sample, of 69 levels of 25 defects, was repeated in HSE06 in a cell about twice as large, at one k-point. In gaps over 2 eV the levels moved by 0.3% of the gap on average, the relaxation energies by 1.5% of their mean and the barriers by 5% of theirs. In narrower gaps those were 1.3%, 7% and 27%, the last mostly in a few cases. Cross-sections typically moved under twofold, but at worst by over 10⁵ (in Ge). By the later, fuller set of those repeats, about one in nine distances between the minima, and one in seven Huang–Rhys factors, moved by 10% or more. Searching 26 crossings in all coordinates changed their barriers by about 20% of their mean, and lowered 5 by over 0.1 eV. In a small cell, VASP's HSE06 repeated 172 sums of the two relaxation energies to 0.3% of their mean in the wider gaps, and to 0.5% in the narrower. In one more it ended in another electronic state, and was 55% higher. A barrier that rests on an extended curve is rough. Searching 61 defects again, with three times the random moves, found a lower state at 7 of their 183 stable charges (4%).", "definitions": "Q is the mass-weighted distance along the straight line from the higher charge's minimum (x = 0) to the lower's (x = 1). A charge's relaxation energy is its energy at the other's structure above its own minimum. Its phonon energy is from the cell's curvature along Q about that minimum, and its Huang–Rhys factor counts the phonons in its relaxation. A barrier on the curves is the least classical energy at which the two states meet, with the carrier at its band's edge. Tunnelling or a crossing off the line can make a real activation energy far lower, and a repulsive centre's field adds to it. Marcus's is (released − λ)²/4λ, for the mean relaxation energy λ, where the two are within twofold. A capture is inverted if it releases more than the final charge's relaxation energy. Light's energies are vertical ones, between the level and that band's edge. They're given where they lie in the gap and both charges keep the carrier on the defect, and don't show that it glows. A width is at half height, for a Gaussian. It takes one vibration along the line for all those in the cell, and so is narrower than they would give wherever soft and stiff ones both take part. A cross-section is for direct capture by many phonons alone, into one final structure, and is the coefficient over √(3kT/m), with the density-of-states mass. It leaves out capture through excited or hydrogen-like states, other vibrations, Auger capture and light, so a real one can be far larger. The carrier is taken to be in its band, though many oxides trap holes by themselves. A host's atom between the sites, with an empty site beside it, has sometimes just swung aside by about 1 Å, with its bonds whole. A small v is a vacancy.", "notes_with_values_in_HSE06_unless_they_name_another_method": ["Some of these results are doubtful; see the notes after them."], "band_gap_eV": {"HSE06": 5.77, "DD-r²SCAN": 6.95, "HISS": 6.62, "r²SCAN": 4.99}, "level_above_valence_band_eV": {"HSE06": 2.7, "DD-r²SCAN": 2.91, "HISS": 3.07, "r²SCAN": 1.76}, "distance_between_the_minima_u½Å": {"HSE06": 4.17, "DD-r²SCAN": 4.28, "HISS": 4.35, "r²SCAN": 4.34}, "longest_move_of_an_atom_Å": {"HSE06": 0.93, "DD-r²SCAN": 0.95, "HISS": 0.97, "r²SCAN": 0.97}, "part_of_each_relaxation_energy_from_ions_beyond_the_cell_eV": 0.21, "states": [{"charge": -1, "net_spin_μB": 0, "structure_in_HSE06": "One N lies between the sites, with 1 N at 1.50 Å and 2 Si at 1.73 to 1.77 Å. A 4-fold site of Si is empty, 2.75 Å from the N. A 3-fold site of N is empty, 1.05 Å from the N. A 3-fold site of N is empty, 3.78 Å from the N. Of the host's other atoms, these have drawn together: Si–N from 3.11 to 1.79 Å. Of the host's other atoms, these have drawn apart: N–Si from 1.73 to 2.60 Å.", "relaxation_is_a_rough_one_from_an_extended_curve_in": "r²SCAN", "relaxation_energy_eV": {"HSE06": 2.48, "DD-r²SCAN": 2.55, "HISS": 2.96, "r²SCAN": 1.63}, "phonon_energy_meV": {"HSE06": 93, "DD-r²SCAN": 92, "HISS": 98, "r²SCAN": 86}, "Huang_Rhys_factor": {"HSE06": 26.0, "DD-r²SCAN": 27.0, "HISS": 30.0, "r²SCAN": 18.0}}, {"charge": -2, "net_spin_μB": 1, "structure_in_HSE06": "One Si lies between the sites, with 4 N at 1.65 to 1.79 Å. A 4-fold site of Si is empty, 2.20 Å from the Si. A 4-fold site of Si is empty, 1.06 Å from the Si. A 3-fold site of N is empty, 3.47 Å from the Si.", "relaxation_energy_eV": {"HSE06": 2.99, "DD-r²SCAN": 3.36, "HISS": 3.4, "r²SCAN": 3.07}, "phonon_energy_meV": {"HSE06": 29, "DD-r²SCAN": 31, "HISS": 32, "r²SCAN": 28}, "Huang_Rhys_factor": {"HSE06": 99.0, "DD-r²SCAN": 100.0, "HISS": 100.0, "r²SCAN": 100.0}}], "electron_capture": {"reaction": "v_N–v_Si(-1) + e⁻ → v_N–v_Si(-2)", "centre": "repulsive", "energy_released_eV": {"HSE06": 3.06, "DD-r²SCAN": 4.04, "HISS": 3.55, "r²SCAN": 3.23}, "barrier_rests_on_an_extended_curve_in": "DD-r²SCAN and r²SCAN", "barrier_on_the_curves_eV": {"HSE06": 0.0, "DD-r²SCAN": "0.0 to 0.2, by where the extension begins", "HISS": 0.01, "r²SCAN": 0.0}, "Marcus's_barrier_eV": {"HSE06": 0.01, "DD-r²SCAN": 0.1, "HISS": 0.01, "r²SCAN": 0.08}, "emitted_light_eV": {"HSE06": 0.08, "DD-r²SCAN": 0.67, "HISS": 0.15, "r²SCAN": 0.16}, "absorbed_light_that_frees_the_carrier_eV": {"HSE06": 5.54, "DD-r²SCAN": 6.59, "HISS": 6.51}, "no_cross_section": "No usable electron–phonon coupling was obtained."}, "hole_capture": {"reaction": "v_N–v_Si(-2) + h⁺ → v_N–v_Si(-1)", "centre": "attractive", "energy_released_eV": {"HSE06": 2.7, "DD-r²SCAN": 2.91, "HISS": 3.07, "r²SCAN": 1.76}, "barrier_rests_on_an_extended_curve_in": "r²SCAN", "barrier_on_the_curves_eV": {"HSE06": 0.05, "HISS": 0.01, "r²SCAN": 0.02}, "Marcus's_barrier_eV": {"HSE06": 0.0, "DD-r²SCAN": 0.0, "HISS": 0.0, "r²SCAN": 0.04}, "emitted_light_eV": {"HSE06": 0.23, "DD-r²SCAN": 0.36, "HISS": 0.12}, "absorbed_light_that_frees_the_carrier_eV": {"HSE06": 5.69, "DD-r²SCAN": 6.28, "HISS": 6.47, "r²SCAN": 4.83}, "doubts_on_the_cross_section": "A value over 4.2e-14 cm² passes what s-wave scattering allows at 300 K, so it only shows that the capture is very fast.", "direct_multiphonon_cross_section_at_300_K_cm²": {"HSE06": 1.1e-13, "DD-r²SCAN": 3.7e-14, "HISS": 1.9e-13, "r²SCAN": 2.9e-13}, "its_range_among_the_hybrids_in_decades": 0.7, "in_HSE06": {"coupling_eV_per_u½Å": 0.014, "coupling_taken_at": "v_N–v_Si(-1)", "Sommerfeld_factor_at_300_K": 41.0, "coefficient_at_300_K_cm³_per_s": 1.3e-06, "cross_section_cm²": {"150 K": 2e-13, "450 K": 8.1e-14}, "its_activation_energy_near_300_K_eV": -0.02}}, "agreement_between_methods": {"the_level_lies": {"in the gap's lower half": "HSE06, DD-r²SCAN, HISS and r²SCAN"}, "the_lower_barrier_on_the_curves_is": {"neither, within 0.05 eV or both too high": "HSE06, HISS and r²SCAN"}, "the_electron's_capture_is": {"inverted": "HSE06, DD-r²SCAN, HISS and r²SCAN"}, "the_hole's_capture_is": {"inverted": "HSE06, DD-r²SCAN, HISS and r²SCAN"}, "range_of_λ_among_the_hybrids_as_percent_of_its_mean": 15}, "atoms_in_HSE06": {"orbital_that_takes_the_carrier": "By Löwdin's projections at x = 0.5 and one k-point, which can make like atoms differ, it has 46% on N1 (mostly p) and 33% on N2 (mostly p), and 2% on the half of the atoms that is furthest from the defect.", "bonds_and_near_distances_that_change_most_Å_from_-1_to_-2": ["N2–N1 1.495 → 2.664", "N4–N1 3.746 → 2.925", "N1–N3 3.226 → 2.815", "N2–Si6 1.774 → 1.661", "Si5–N2 1.771 → 1.658", "Si4–N1 1.767 → 1.668", "Si3–N1 1.726 → 1.651", "N5–Si7 1.776 → 1.739", "N4–N3 3.040 → 3.077"], "columns": "atom | place at x = 0, in Å from the defect's middle | move to x = 1, in Å | moments at x = 0 and 1, in μB | Bader charges likewise", "nearest_atoms": ["N1 | 0.62 1.71 -0.37 | -0.45 -0.82 0.00 | 0.00 0.63 | -1.55 -1.78", "N2 | 1.33 3.02 -0.36 | 0.25 0.13 0.01 | 0.00 0.13 | -1.61 -2.21", "Si1 | -2.06 -2.40 1.19 | 0.00 0.01 0.01 | 0.00 0.00 | 2.45 2.43", "Si2 | -0.16 -1.08 2.46 | 0.01 0.02 0.01 | 0.00 0.00 | 2.30 2.32", "Si3 | 1.83 0.47 -0.37 | -0.09 -0.10 -0.01 | 0.00 0.04 | 3.16 3.19", "Si4 | -1.13 1.94 -0.37 | -0.07 -0.10 -0.01 | 0.00 0.04 | 3.17 3.20", "N3 | 1.75 -1.32 -0.36 | 0.03 -0.11 -0.01 | 0.00 0.01 | -2.36 -2.37", "N4 | -0.89 -1.38 -1.88 | -0.01 0.00 -0.02 | 0.00 0.04 | -2.32 -2.29", "N5 | -2.45 0.78 -0.35 | -0.16 0.03 -0.01 | 0.00 0.01 | -2.37 -2.39", "Si5 | 1.51 4.01 1.09 | 0.07 0.03 -0.06 | 0.00 0.01 | 3.17 3.17", "Si6 | 1.51 4.03 -1.81 | 0.07 0.03 0.06 | 0.00 0.01 | 3.17 3.18", "Si7 | -3.30 0.23 -1.80 | -0.06 0.01 -0.01 | 0.00 0.00 | 3.17 3.18"]}, "curves_in_HSE06": {"columns": "x | Q in u½Å | the cell's energy in eV above its own minimum, of v_N–v_Si(-1) | of v_N–v_Si(-2). Brackets mark a point that the curve leaves out, as one charge's electrons are changing their state there or before it, and a dash one that wasn't obtained.", "points": ["-0.30 | -1.23 | 2.669 | –", "-0.24 | -0.98 | 1.454 | –", "-0.17 | -0.70 | 0.633 | (3.768)", "-0.12 | -0.49 | 0.268 | 3.368", "0.00 | 0.00 | 0.000 | 2.780", "0.12 | 0.52 | 0.184 | 2.137", "0.25 | 1.04 | 0.577 | 1.457", "0.38 | 1.56 | 1.026 | 0.903", "0.50 | 2.08 | 1.448 | 0.514", "0.62 | 2.61 | 1.789 | 0.263", "0.75 | 3.13 | 2.029 | 0.109", "0.88 | 3.65 | 2.181 | 0.026", "1.00 | 4.17 | 2.272 | 0.000", "1.29 | 5.38 | 2.459 | 0.143", "1.58 | 6.57 | (2.844) | 0.682", "1.79 | 7.45 | – | 1.426", "2.01 | 8.39 | – | 2.600"]}, "host_crystal": {"primitive_cell_Å": ["0.0000 0.0000 -2.9061", "3.8027 -6.5865 0.0000", "-7.6055 0.0000 0.0000"], "supercell_matrix": [[0, 2, 1], [0, 1, -1], [-4, -1, 0]], "nearest_image_Å": 13.2, "means_over_directions_in_r²SCAN": {"optical_permittivity": 4.02, "static_permittivity": 7.75, "mean_longitudinal_optical_phonon_meV": 130}, "masses_of_one_band_and_valley_in_HSE06": {"electron": {"density_of_states": 0.71, "harmonic_mean": 0.47}, "hole": {"density_of_states": 1.0, "harmonic_mean": 0.96}}}, "notes_on_the_results": {"notes_with_values_in_HSE06_unless_they_name_another_method": ["At the other charge's structure v_N–v_Si(-1) has a lower electronic state than the one whose values are given: by 0.58 eV in HSE06 (net spin 2 μB), 0.93 eV in DD-r²SCAN (net spin 2 μB) and 1.03 eV in HISS (net spin 2 μB).", "This v_N–v_Si(-2) lies 0.31 eV above the lowest that was found at that charge, which lies on site 1 of N's 2 kinds (3 Si at a mean 1.73 Å in the crystal). The level between the two charges' lowest states, which needs a change of site, is at 2.39 eV from the valence band's edge.", "v_N–v_Si(-2) is never the lowest charge (a negative U), by at least 0.00 eV: -1 and -3 are equal at 2.39 eV from the valence band's edge, though their lowest states and its own aren't all on one kind of site.", "In HSE06 and HISS the carrier moves to other atoms on the way to the conduction band, and the curves follow it. Its first orbital might give a lower barrier.", "In HSE06, DD-r²SCAN, HISS and r²SCAN an atom moves by over 0.6 Å, so one straight vibration describes the change only roughly.", "In DD-r²SCAN the range of the electron's barrier includes an extension from a point at which two orbitals seem to mix, which tends to be too high.", "In DD-r²SCAN the carrier changes its orbital on the defect between the minima. The curves keep to one orbital, so barriers beyond that change are less sure.", "In r²SCAN the curves leave out one or more points at or between the minima, from where the energy or slope breaks from their trend, so barriers beyond that are less sure."]}, "run_times": ["HSE06 relaxation and search for lower electronic states in our DFT code, 4 runs (166 atoms): 15 to 68 s each on one H100.", "HSE06 in our DFT code: both charges' relaxations, the points of both curves, and the searches for lower electronic states (166 atoms): 164 s on one H100.", "HSE06 relaxation of the perfect supercell, and band edges in the primitive cell, in our DFT code (168 atoms): 27 s on one H200.", "HSE06 electron–phonon couplings with the band edges in our DFT code (166 atoms): 51 s on one H100.", "DD-r²SCAN in our DFT code: both charges' relaxations, the points of both curves, and the searches for lower electronic states (166 atoms): 206 s on one H100.", "DD-r²SCAN relaxation of the perfect supercell, and band edges in the primitive cell, in our DFT code (168 atoms): 17 s on one H200.", "HISS in our DFT code: both charges' relaxations, the points of both curves, and the searches for lower electronic states (166 atoms): 226 s on one H100.", "HISS relaxation of the perfect supercell, and band edges in the primitive cell, in our DFT code (168 atoms): 37 s on one H200.", "r²SCAN in our DFT code: both charges' relaxations, the points of both curves, and the searches for lower electronic states (166 atoms): 549 s on 32 vCPUs (AMD EPYC).", "r²SCAN relaxation of the perfect supercell, and band edges in the primitive cell, in our DFT code (168 atoms): 12 s on 32 vCPUs (AMD EPYC)."]}